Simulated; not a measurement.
{"formula": "C14H10Br2CuN4", "space_group": "P2_1/c", "property": "relaxed structure and formation energy", "method": {"name": "r²SCAN+rVV10", "program": "dft", "known_error": "On molecular and organic crystals with hydrogen in our tests, none with a Hubbard U, it put 14 formation energies 0.1 eV per atom below their measured enthalpies, and made volumes 5% too small, on average. Its competing phases and elements may have used any of our builds. Put on one zero, their energies agreed within 0.13 meV per atom in nine of ten, but about one magnetic run in fifty ended in another state."}, "notes": ["The hull is built from a list of measured and predicted phases of these elements, in the same method. Most of those were relaxed by a learned potential and then loosely by DFT, which in a few left the potential's cell as it was.", "In our tests the cohesive energies of 22 transition metals missed by 0.4 eV per atom on average, and a compound carries its elements' errors in proportion.", "The formation energy leaves out zero-point energy, which matters with so much hydrogen.", "An organic compound can lie far above the hull and still keep, since its bonds change only over high barriers.", "The groups are judged by their atoms' distances, and leave out bonds to metals.", "A label such as C1 counts that element's sites, in the structure's order.", "The formation energy is relative to fcc Cu, graphite, N₂ molecules, H₂ molecules and solid Br₂.", "Our list of phases has no other structure of this formula, so none was compared.", "r²SCAN binds monovalent Cu in halides too weakly against divalent Cu and the metal, by 0.3 to 0.5 eV for each Cu atom in our tests against measurement. So it makes the real CuCl, CuBr and CuI unstable, and halides with less Cu too stable.", "Its gap is called direct or indirect in the zone of the magnetic cell, which is twice as large as the crystal's primitive cell and folds its bands.", "Without a U, the gap in r²SCAN+rVV10 of a compound with moments on an open d shell can be several times too narrow.", "r²SCAN+rVV10 can choose the wrong magnetic order, or give one to a crystal that really has none."], "values": {"formation_energy_eV_per_atom": 0.039, "energy_above_hull_meV_per_atom": 308, "cohesive_energy_eV_per_atom": 5.04, "band_gap_eV": 1.23, "gap_is_direct": true, "least_direct_gap_eV": 1.23, "density_g_per_cm3": 2.26, "volume_Å3_per_atom": 10.83, "magnetic_order": "antiferromagnetic", "kind_of_order_is_decided_in_this_method": true, "net_moment_μB_per_formula_unit": 0.0, "covalent_groups_of_non_metals_per_formula_unit": {"C14H10N4": 1}, "dimensions_of_bonding": 1, "is_polar": false, "nearest_neighbours_Å": {"C–H": 1.08, "N–N": 1.32, "C–C": 1.38, "Cu–N": 1.99, "Cu–Br": 2.43}, "neighbours": {"Cu": "2 N at 1.99 Å (180° apart) and 4 Br (2 at 2.43 and 2 at 3.15 Å) [CuN₂Br₄ octahedron, uneven bonds; 2 more N at 2.88 Å]", "C1 and C3": "1 H at 1.08 to 1.09 Å, 1 N at 1.33 Å and 1 C at 1.39 to 1.40 Å (N–C–C 123 to 124°)", "C2, C6 and C7": "1 H at 1.08 to 1.09 Å and 2 C at 1.38 to 1.40 Å (C–C–C 118 to 121°)", "C4 and C5": "3 C at 1.39 to 1.47 Å", "N1": "1 N at 1.32 Å, 1 C at 1.33 Å (N–N–C 122°) and 1 Cu at 1.99 Å", "N2": "1 N at 1.32 Å and 1 C at 1.33 Å (N–N–C 117°)", "H1, H2, H3, H4 and H5": "1 C at 1.08 to 1.09 Å", "Br": "2 Cu at 2.43 and 3.15 Å (91° apart)"}, "shortest_distances_of_other_pairs_Å": {"Cu–C": 2.88}, "lowest_mixture_of_other_formulas": [{"formula": "C", "share_of_atoms": 0.419}, {"formula": "NH4Br", "space_group": "P-43m", "share_of_atoms": 0.387, "formation_energy_eV_per_atom": -0.6, "structure_is_from": "the Materials Project"}, {"formula": "C3H6N6", "space_group": "P2_1/c", "share_of_atoms": 0.161, "formation_energy_eV_per_atom": -0.23}, {"formula": "Cu", "share_of_atoms": 0.032}], "energy_above_that_mixture_meV_per_atom": 308}, "structure": {"cell": {"a": 4.015, "b": 12.493, "c": 13.419, "beta": 94.21}, "sites": [["Cu", "2a", 0, 0, 0], ["C", "4e", 0.0638, 0.2275, 0.7801], ["C", "4e", 0.06, 0.6776, 0.183], ["C", "4e", 0.1433, 0.7227, 0.5381], ["C", "4e", 0.1797, 0.6793, 0.0884], ["C", "4e", 0.3386, 0.5874, 0.0429], ["C", "4e", 0.4005, 0.5869, 0.9414], ["C", "4e", 0.4416, 0.0016, 0.6009], ["N", "4e", 0.024, 0.6353, 0.579], ["N", "4e", 0.075, 0.1349, 0.8291], ["H", "4e", 0.0576, 0.6061, 0.2285], ["H", "4e", 0.1602, 0.2256, 0.7067], ["H", "4e", 0.2201, 0.7109, 0.4634], ["H", "4e", 0.3214, 0.6534, 0.8935], ["H", "4e", 0.406, 0.0037, 0.6803], ["Br", "4e", 0.4049, 0.0806, 0.1209]], "relaxed_in": "r²SCAN+rVV10", "before_relaxation": {"source": "a measured one from the Crystallography Open Database", "space_group": "P2_1/c", "cell": {"a": 4.138, "b": 12.541, "c": 13.53, "beta": 93.79}, "sites": [["Cu", "2a", 0, 0, 0], ["C", "4e", 0.0575, 0.2285, 0.7833], ["C", "4e", 0.0708, 0.6778, 0.1811], ["C", "4e", 0.153, 0.7224, 0.5389], ["C", "4e", 0.1907, 0.6795, 0.0889], ["C", "4e", 0.347, 0.5874, 0.0428], ["C", "4e", 0.407, 0.5856, 0.943], ["C", "4e", 0.442, 0.0009, 0.5993], ["N", "4e", 0.03, 0.6365, 0.5772], ["N", "4e", 0.0773, 0.1368, 0.8318], ["H", "4e", 0.0755, 0.6157, 0.2187], ["H", "4e", 0.1357, 0.2304, 0.7204], ["H", "4e", 0.2194, 0.7182, 0.4747], ["H", "4e", 0.3429, 0.6435, 0.9035], ["H", "4e", 0.4034, 0.0029, 0.6662], ["Br", "4e", 0.389, 0.0795, 0.1189]]}}, "measured": ["Measured at an unlisted temperature: a = 4.138 Å, b = 12.541 Å, c = 13.530 Å and β = 93.79° (Degtyarenko et al., Acta Crystallographica C, 2008; COD 2016680). The relaxed volume is 4.2% smaller. In the measured cell, the relaxed fractional coordinates put every atom but H within 0.08 Å of its measured place, and every H within 0.23 Å. A measured place of H is often rough, above all where it was found with X-rays, which hardly see H and put it too near the atom that it is bonded to."], "notes_on_the_results": {"notes": ["DFT reaches this structure both by itself and after a learned potential has taken the relaxation's first steps. No distortion of lower symmetry was looked for, except any that an order of spins or orbitals brings, so the crystal may be unstable against one.", "Through its 2 N and 4 Br, Cu shares edges with 2 Cu. That count leaves out C.", "The strongest bonds, judged by their lengths, form chains, and the shortest contact between those is H–H at 2.45 Å. Between atoms other than H it is Cu–Br at 3.15 Å."]}, "run_times": {"relaxation_and_ground_state": ["The learned potential PET-MAD, first guess at the structure, which DFT may not use (62 atoms): 35 s on 4 vCPUs (AMD EPYC).", "r²SCAN+rVV10 single point, 11 runs: from 8 s (62 atoms, 12 k-points, light settings) to 20 s (124 atoms, 6 k-points, spin-polarised, light settings) on 16 vCPUs (AMD EPYC), summing to 2.8 min.", "r²SCAN+rVV10 relaxation, 6 runs (spin-polarised): from 24 s (62 atoms, 20 k-points, 2 steps) to 69 s (62 atoms, 20 k-points, 13 steps) on 16 vCPUs (AMD EPYC), summing to 4.8 min.", "r²SCAN+rVV10 single point with band energies, 2 runs (124 atoms, 32 k-points, spin-polarised): 82 s (bands at 21 k-points) and 90 s (bands at 28 k-points) on 16 vCPUs (AMD EPYC).", "Together these used 2.8 vCPU-hours."]}}